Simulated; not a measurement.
{"film": "amorphous In–Ga oxide (In:Ga = 1:2)", "defect": "one added H", "method": "Plane-wave PAW DFT in VASP 6.6.1, with the potentials In_d, Ga_d_GW, Zn, O and H, at 450 eV, in a periodic amorphous cell of about 72 metal atoms, made self-consistent at the one k-point (¼, ¼, ¼). Each run begins with a rough one in PBEsol, which in a charged cell gives a BRMIX warning, as it starts from neutral atoms. Every run is a single point at a structure that r²SCAN relaxed in our DFT code, in a cell that a learned potential had quenched. A defect's structure is a minimum from a search about one site. It needn't be the lowest there, nor its charge the stable one. The cell has one defect for about 100 O, and a uniform background cancels any charge. Its O are matched to the perfect film's by the least movement, which also names any vacant site, and a distance from the defect is from the nearest of that site and its H. r²SCAN and LAK are meta-GGAs, and HSE06 is a screened hybrid. A shift is a core electron's binding energy, as XPS sees it, less its element's mean in the perfect cell. An initial-state shift has no hole, and is that of the depth of r²SCAN's 1s level, for the metals too. A shift with the hole comes from the cost in total energy of taking an electron from one atom's O 1s, In 3d, Ga 2p or Zn 2p shell and out of the cell, while the valence electrons relax, without spin, and the atoms and the other core electrons are held. That cost less the 1s level's depth is set against its mean over eight O, or two atoms of that metal, drawn at random from the perfect cell, and the difference is added to the initial-state shift. A defect's cell is aligned with the perfect one on the levels of the half of the atoms that lie furthest from the defect. The atoms described are any hydroxyl's O, the nearest metal to any H on metal and, where electrons are trapped, the nearby metal or pair of metals whose spheres gain most s electrons in r²SCAN. Beside an H, those must also match the metals that hold the electrons in our DFT code. If that leaves no O or no metal, the most changed one is added, which is that within 4 Å whose 1s level the defect moves most, up or down. In, Ga and Zn count as bonded to O within 2.65, 2.35 and 2.5 Å, and to H within 2.45, 2.2 and 2.25, and H to O within 1.3.", "film's_making": "The film is modelled by 8 cubic, periodic and stoichiometric cells of 180 atoms, with no surface and no hydrogen of their own. A learned potential cooled each from a melt, at 10 K/ps from 1,900 to 700 K, at no pressure. r²SCAN relaxed the cells to zero pressure, though a cube keeps a shear stress of about 1 GPa, and aged them: it put a vacancy (neutral, and +2) or a proton at each O, or a hydride beside each metal atom, relaxed, undid that and relaxed again, and kept any form that was over 0.04 eV lower with no O–O or metal–metal bond. A wider search can still find lower ones. A sputtered or ALD film isn't made so, and its structure may differ.", "known_errors": "An initial-state shift can have the wrong sign beside a defect: in our first 450 or so defects, r²SCAN's hole added 0.4 to 1.0 eV at a hydroxyl, and took 0.3 to 1.0 eV from a metal with trapped electrons, 0.2 ± 0.1 from a hydride's metal and 0.1 ± 0.2 from an O beside a vacancy. Beside a charged defect that was alone, with no free carriers, the shifts would be roughly 0.2 eV higher for each positive charge and lower for each negative one, which can be 100% of them, and that isn't added. The few drawn atoms leave the zero of the shifts with a hole unsure by about 0.04 eV, or 8% of a shift of 0.5 eV. In five defects' cells, a cutoff of 600 eV or four k-points moved r²SCAN's shifts by at most 0.01 eV, or 2% of their mean size. Between gases, such shifts were within about 5% of those of PySCF with all electrons, though each metal had only two or three gases. No larger cell was tried, and no second code has repeated a film.", "lab_check": "Against hydroxyls' measured O 1s shifts in eight crystalline hydroxides and oxyhydroxides, r²SCAN's were 14% (0.16 eV) off on average, mostly too small, which passes our bar of 25%. LAK's and HSE06's were 12% off. In amorphous InGaZnO₄, ZnGa₂O₄ and ZnAl₂O₄, seven separations of O 1s from a metal's line, less the same in that metal's own oxide, were 92% (0.23 eV) off in r²SCAN, which misses that bar, though the sources themselves scatter by 0.1 to 0.3 eV. The shifts of metal–metal bonds in GaSe and InSe had the right sign and were 33% too small, but are too few for a test. No shift at a vacancy or a hydride was checked.", "series": "XPS shifts: added H atoms in amorphous In–Ga oxide (In:Ga = 1:2)", "cell": {"name": "cell 5, site 80", "atoms_with_no_defect": "In24 Ga48 O108", "side_Å": 13.04, "film's_density_g/cm³": 5.82}, "charge": "−1", "hydrogen_is": "H on metal", "atoms_within_4_Å_of_the_defect_or_described_below,_by_their_numbers_in_this_cell,_xyz_in_Å": "H 180: 0.00 0.00 0.00; Ga 41: 1.04 0.31 -1.30; In 5: -1.35 0.64 1.19; O 135: 1.67 -1.45 -0.95; O 153: -1.16 2.28 -0.14; O 80: -0.32 0.68 -2.56; O 159: 1.85 1.93 -0.55; O 116: 1.84 -0.89 1.90; O 136: -2.81 -0.62 0.25; O 105: 0.49 1.53 2.42; O 169: -0.91 -2.84 0.54; O 85: -0.97 -0.71 2.82; Ga 39: 0.48 -3.03 -0.71; Ga 70: 0.43 3.17 -0.24; In 11: 0.29 -2.36 2.21; O 123: -0.80 -2.64 -2.10; Ga 67: 2.20 0.77 2.61; Ga 56: 2.90 -1.85 0.73; Ga 24: -2.55 -2.43 -0.38; In 17: -2.14 2.17 -1.92; O 148: 2.37 0.44 -2.81; In 9: -1.57 -1.03 -3.25; O 173: 1.70 -3.37 0.79; O 89: -2.77 1.73 2.30", "about_this_form": ["This form came from a search for H on metal, which usually isn't the lowest at this charge: in r²SCAN a hydroxyl beside a metal–metal bond is often lower.", "The film doesn't go back once this defect is undone, so its changes include a lasting rearrangement."], "atoms": [{"line": "O 1s of atom 153", "is": "the most changed O within 4 Å", "neighbours_(and_how_many_O_each_metal_has)": "Ga at 1.83 Å (4 O), In at 2.04 Å (5 O), In at 2.12 Å (5 O)", "from_the_defect_Å": 2.56, "in_the_perfect_film": "In at 2.06 Å (5 O), Ga at 2.06 Å (5 O), Ga at 2.07 Å (5 O), In at 2.23 Å (6 O)", "moved_from_there_Å": 1.08, "initial-state_shift_in_r²SCAN_eV": -0.05, "of_which_the_change_from_the_perfect_film_eV": -0.42, "shift_with_the_hole_eV": {"r²SCAN": 0.0, "LAK": -0.02, "HSE06": 0.01}}, {"line": "Ga 2p of atom 41", "is": "the nearest metal to an H on metal", "neighbours": "O at 1.89, 1.90, 1.96 and 2.02 Å; H at 1.69 Å; nearest metal In at 3.09 Å", "from_the_defect_Å": 1.69, "in_the_perfect_film": "O at 1.85, 1.87, 1.96, 2.02 and 2.06 Å; nearest metal Ga at 2.94 Å", "moved_from_there_Å": 0.24, "initial-state_shift_in_r²SCAN_eV": 0.34, "of_which_the_change_from_the_perfect_film_eV": 0.03, "shift_with_the_hole_eV": {"r²SCAN": 0.12, "LAK": 0.14, "HSE06": 0.14}}], "other_atoms_within_4_Å": {"columns": "the atom (and its neighbours), its distance from the defect in Å, its initial-state shift in r²SCAN, and the change in that from the perfect film, in eV", "rows": ["In 5 (5 O and 1 H, was 5 O) 1.91 -0.36 -0.24", "O 135 (InGa3) 2.41 0.07 0.01", "O 80 (In3Ga) 2.67 0.33 0.28", "O 159 (Ga3) 2.72 0.88 0.07", "O 116 (InGa2) 2.79 -0.20 0.06", "O 136 (In2Ga) 2.89 -0.77 -0.04", "O 105 (In2Ga2) 2.90 -0.27 0.04", "O 169 (InGa2) 3.03 -0.24 -0.06", "O 85 (In3Ga) 3.06 0.35 -0.09", "Ga 39 (5 O) 3.15 -0.25 -0.05", "Ga 70 (4 O, was 5 O) 3.21 0.07 -0.05", "In 11 (5 O) 3.25 0.19 -0.03", "O 123 (InGa2) 3.47 -0.17 -0.01", "Ga 67 (4 O) 3.50 0.13 0.03", "Ga 56 (5 O) 3.52 -0.09 -0.03", "Ga 24 (5 O) 3.55 -0.25 0.03", "In 17 (5 O, was 6 O) 3.60 0.26 -0.01", "O 148 (In3Ga) 3.70 0.15 0.04", "In 9 (6 O) 3.75 0.19 0.19", "O 173 (In2Ga2) 3.85 -0.18 -0.14", "O 89 (In3) 4.00 -0.50 -0.17"]}, "initial-state_shifts_in_r²SCAN_of_the_cell's_108_O": {"mean_change_from_the_perfect_film_of_the_13_within_4_Å_eV": -0.03, "greatest_eV": {"here": 0.88, "at_the_same_sites_in_the_perfect_film": 0.81}, "number_over_+0.8_eV": {"here": 2, "at_the_same_sites_in_the_perfect_film": 2}}, "rough_addition_to_the_shifts_beside_the_defect_if_it_were_alone,_with_no_background_or_free_carriers,_as_a_point_charge_in_the_film's_calculated_static_permittivity_eV": -0.2, "mean_seconds_for_one_hole_on_16_vCPUs,_with_the_last_two_starting_from_r²SCAN's_orbitals": {"the start in PBEsol": 324, "r²SCAN": 479, "LAK": 636, "HSE06": 3176}, "run_times": ["r²SCAN ground state, with core levels and field gradients, in VASP, 2 runs (180 to 181 atoms): 662 to 843 s each on 16 vCPUs (AMD EPYC, Intel Xeon).", "single points with a core hole in r²SCAN, then LAK, then HSE06, in VASP, 2 runs (181 atoms): 4,073 to 5,163 s each on 16 vCPUs (AMD EPYC, Intel Xeon).", "LAK ground state, with core levels and field gradients, in VASP (181 atoms): 883 s on 16 vCPUs (AMD EPYC).", "HSE06 ground state, with core levels and field gradients, in VASP (181 atoms): 4,421 s on 16 vCPUs (AMD EPYC)."]}